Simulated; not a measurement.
{"material": "amorphous SiO₂/largely crystalline HfO₂ with an oxide layer of 75% Y and 25% Mg", "family": "dipole layers between amorphous silica and largely crystalline hafnia", "design": {"dopant": "Mg", "codopant": "Y", "share": 75}, "added_cations_1e14_per_cm2": {"Mg": 1.81, "Y": 5.44}, "method": "Learned potentials made this structure. NEP89 quenched the two films, and PET-MAD relaxed them, and then, with every mass set to 25 u, melted the middle of the stack at 5000 K, held it at 3200 K for 4.5 ps, cooled it to 1400 K in 9 ps and then to 100 K, and relaxed it. r²SCAN at 500 eV (PAW, Γ point, dipole correction) then relaxed it for up to 12 steps, towards 0.12 eV/Å. Atoms tagged 0 stayed where the potentials put them, and those tagged 2 moved as one body. The undoped stacks' and crystalline oxides' values were calculated beforehand in the DFT code, with the same PAW files. A threshold shift is the vacuum step of a blank, which is the same stack with a layer of HfO₂, less this stack's.", "check_against_measurements": "This method missed its check: for six elements, differences between mean shifts were 0.32 V off, where 0.25 was allowed and predicting no change gives 0.44. That supports a large change's direction, and not its size. The other quantities are unchecked. Measured with Y alone, in other stacks: −0.14 V for 0.1 nm of its oxide, and −0.22 V for 0.7 nm (Zheng et al., IEEE Transactions on Electron Devices, 2022).", "limits": "There is no silicon channel, gate metal or fixed charge, and the layer was put at the interface by hand. The potentials have no explicit long-range electrostatics. PET-MAD's energies favour large dipoles more than r²SCAN's do, so it probably exaggerates differences between layers. The slab's free faces can set its gap. The melt's height is fixed by an assumed volume for each oxide, which the added thickness mostly repeats.", "note": "This is one small glass. Its step scatters from glass to glass by 0.6 to 1.2 V, depending on the layer, so only the mean of many is a prediction. A state's shares are as the DFT code divides it among the atoms, and another division would give other shares.", "zero_of_the_shifts": "The blank only adds HfO₂ to HfO₂, which should shift nothing, yet its vacuum step lies 0.26 ± 0.05 V from that of the stack with no layer, for an unknown cause. So the zero of these shifts is unsure by about that much, and those from the blank were mostly more negative than the measured ones.", "threshold_shift_of_all_cells_V": {"mean": -0.417, "standard_error": 0.074, "cells": 127, "mean_from_the_stack_with_no_layer": -0.151}, "r2SCAN": {"vacuum_step_hafnia_less_silica_eV": -2.372, "slab_gap_eV": 3.784, "highest_filled_state_shares": {"Si": 0.03, "O": 0.96, "Hf": 0.0, "Y": 0.0, "Mg": 0.0}, "lowest_empty_state_shares": {"Si": 0.0, "O": 0.47, "Hf": 0.42, "Y": 0.1, "Mg": 0.01}, "threshold_shift_V": 0.98, "largest_force_left_eV_per_angstrom": 0.054, "dopants": {"Mg": {"effective_coordination_number": 4.46, "oxygen_bond_angstrom": 2.047, "share_of_its_oxygens_on_Si": 0.2, "share_of_its_oxygens_on_Hf": 0.8}, "Y": {"effective_coordination_number": 5.0, "oxygen_bond_angstrom": 2.247, "share_of_its_oxygens_on_Si": 0.36, "share_of_its_oxygens_on_Hf": 0.72}}, "Si_O_Si_bridges": 43, "oxygens_on_one_Si": 10, "O_O_bonds": 0}, "structure_from_the_learned_potentials": {"cell_angstrom": [10.5, 10.5, 29.0], "elements": "Si O O O O O O O O O Si Si O Si O O O O O Si O O Si Si Si O O Si O O O O O Si Si Si Si O O O Si O Si O O Si O Si O O O O O O O Si Si O O Si O Si Si O O Si O O O O O Si Hf Hf O Hf Hf O O O Hf O Hf O O O O O O O O O O O Hf Hf O O O O O O O O O O O Hf O O O Hf O Hf Hf O Hf O O Hf O Hf Hf O O Hf O O Hf O O Hf Hf O Hf O O O Hf O Hf O O Hf O Y Y O O O O O Y O Y Y O O Y O Mg O Mg", "tags": "0100100000001111101000011001101000111101010101101010101100100110000111101112121222122222222111221122211212211212121112121222111221112121111212211111111111111111111", "positions_angstrom": [[1.001, 0.464, 6.299], [1.055, 9.826, 10.25], [0.733, 9.462, 5.672], [10.414, 1.648, 5.958], [4.59, 0.118, 13.48], [9.079, 9.995, 8.636], [3.467, 5.588, 7.511], [7.79, 6.24, 5.311], [2.524, 7.428, 5.686], [0.857, 7.606, 7.624], [3.625, 1.691, 6.763], [9.263, 5.832, 5.894], [8.833, 2.053, 12.692], [5.367, 10.348, 12.069], [6.536, 1.024, 12.143], [7.075, 3.832, 12.021], [7.087, 6.495, 11.72], [1.061, 4.887, 7.86], [0.607, 9.153, 14.599], [0.24, 6.236, 8.254], [2.949, 3.075, 7.249], [9.174, 3.035, 7.99], [0.988, 7.881, 6.021], [7.847, 5.106, 11.349], [3.523, 2.989, 10.697], [4.939, 6.402, 5.363], [7.831, 2.153, 5.933], [1.224, 0.798, 11.052], [0.168, 6.373, 9.858], [4.55, 7.909, 7.443], [4.863, 2.314, 9.948], [6.599, 3.22, 7.99], [0.977, 0.293, 7.905], [2.572, 4.368, 8.124], [7.551, 2.271, 11.738], [0.022, 0.054, 9.176], [0.228, 6.124, 11.461], [7.586, 8.922, 10.455], [10.41, 6.859, 5.301], [5.809, 8.751, 12.226], [3.802, 6.824, 6.478], [7.852, 2.254, 10.152], [9.294, 2.764, 6.367], [7.917, 4.814, 9.74], [5.089, 1.95, 6.095], [6.513, 7.848, 11.05], [2.942, 4.13, 9.664], [7.906, 3.385, 8.968], [2.486, 1.737, 10.665], [3.947, 0.714, 7.996], [0.008, 2.167, 14.764], [9.305, 6.053, 7.518], [10.424, 1.375, 10.172], [6.349, 5.993, 7.473], [1.479, 5.356, 12.058], [8.933, 2.228, 14.325], [7.565, 9.588, 8.967], [6.233, 4.165, 5.536], [0.175, 7.605, 12.205], [6.339, 5.727, 5.866], [6.504, 0.295, 8.741], [4.996, 0.819, 9.27], [0.16, 7.736, 13.803], [2.498, 0.951, 5.851], [7.126, 8.416, 7.948], [6.422, 2.822, 6.404], [9.533, 4.225, 5.641], [9.362, 5.301, 11.891], [5.621, 7.325, 9.787], [3.744, 3.625, 12.155], [4.684, 10.363, 10.588], [5.906, 7.376, 8.178], [1.665, 2.922, 19.642], [8.884, 3.06, 19.411], [3.491, 8.875, 20.049], [8.775, 6.962, 23.27], [5.33, 8.1, 19.583], [1.771, 8.216, 21.686], [4.854, 6.593, 18.176], [1.774, 0.242, 21.88], [3.524, 9.628, 22.17], [5.274, 8.216, 21.688], [6.738, 5.407, 18.251], [0.027, 5.812, 23.694], [3.524, 3.006, 23.641], [8.774, 5.49, 21.884], [0.024, 8.252, 23.642], [5.272, 2.966, 21.684], [7.02, 3.004, 23.64], [7.023, 8.255, 23.645], [3.525, 0.565, 23.694], [5.227, 0.901, 16.516], [3.542, 3.743, 20.071], [0.066, 4.199, 19.992], [3.524, 4.377, 22.169], [0.024, 9.627, 22.172], [0.178, 4.842, 16.284], [1.623, 9.388, 17.892], [0.024, 3.004, 23.639], [7.023, 0.565, 23.699], [1.774, 2.967, 21.684], [7.29, 1.887, 18.796], [0.13, 9.454, 20.02], [3.525, 5.815, 23.697], [3.852, 6.274, 15.518], [8.773, 8.217, 21.688], [5.276, 0.241, 21.88], [0.185, 0.436, 18.542], [8.651, 4.71, 18.09], [5.273, 5.491, 21.881], [10.257, 2.309, 17.731], [7.023, 9.627, 22.174], [4.819, 1.029, 18.972], [1.775, 6.962, 23.268], [5.327, 2.828, 19.55], [10.345, 1.624, 20.074], [6.602, 0.169, 17.939], [8.773, 0.24, 21.885], [10.153, 7.777, 16.89], [5.274, 1.712, 23.268], [6.859, 9.508, 19.81], [8.774, 1.713, 23.269], [5.273, 6.962, 23.27], [7.022, 5.816, 23.694], [2.157, 1.192, 18.796], [3.483, 0.225, 17.46], [2.76, 3.947, 15.524], [0.024, 0.565, 23.695], [1.775, 1.714, 23.268], [5.172, 4.035, 17.874], [3.233, 9.131, 15.89], [1.638, 8.086, 19.531], [7.022, 4.378, 22.169], [0.084, 6.871, 19.56], [0.025, 4.378, 22.169], [8.843, 10.11, 17.884], [6.976, 4.098, 20.021], [2.289, 1.235, 16.152], [1.585, 7.852, 16.282], [1.777, 5.492, 21.878], [1.035, 3.047, 16.221], [3.52, 8.256, 23.64], [8.773, 2.966, 21.686], [3.5, 5.116, 17.143], [8.288, 3.625, 14.8], [8.823, 5.534, 15.542], [2.878, 5.033, 13.604], [6.836, 9.394, 16.017], [6.988, 6.344, 16.495], [1.948, 4.036, 17.99], [8.141, 0.916, 14.939], [5.051, 9.206, 17.925], [8.97, 9.358, 15.7], [1.264, 0.602, 12.616], [5.264, 7.825, 16.197], [2.416, 0.142, 14.267], [7.055, 6.899, 19.517], [2.179, 6.699, 17.856], [8.854, 8.165, 19.363], [1.304, 6.779, 14.507], [0.222, 5.417, 18.232], [9.147, 7.478, 14.356], [6.173, 0.495, 14.854]]}, "structure_after_r2SCAN": {"cell_angstrom": [10.5, 10.5, 29.0], "elements": "Si O O O O O O O O O Si Si O Si O O O O O Si O O Si Si Si O O Si O O O O O Si Si Si Si O O O Si O Si O O Si O Si O O O O O O O Si Si O O Si O Si Si O O Si O O O O O Si Hf Hf O Hf Hf O O O Hf O Hf O O O O O O O O O O O Hf Hf O O O O O O O O O O O Hf O O O Hf O Hf Hf O Hf O O Hf O Hf Hf O O Hf O O Hf O O Hf Hf O Hf O O O Hf O Hf O O Hf O Y Y O O O O O Y O Y Y O O Y O Mg O Mg", "tags": "0100100000001111101000011001101000111101010101101010101100100110000111101112121222122222222111221122211212211212121112121222111221112121111212211111111111111111111", "positions_angstrom": [[1.001, 0.464, 6.299], [1.022, 9.815, 10.255], [0.733, 9.462, 5.672], [10.414, 1.648, 5.958], [4.425, -0.038, 13.386], [9.079, 9.995, 8.636], [3.467, 5.588, 7.511], [7.79, 6.24, 5.311], [2.524, 7.428, 5.686], [0.857, 7.606, 7.624], [3.625, 1.691, 6.763], [9.263, 5.832, 5.894], [8.679, 1.863, 12.652], [5.257, 10.28, 11.993], [6.36, 1.003, 12.062], [7.017, 3.787, 12.016], [7.079, 6.464, 11.722], [1.061, 4.887, 7.86], [0.443, 8.843, 14.539], [0.24, 6.236, 8.254], [2.949, 3.075, 7.249], [9.174, 3.035, 7.99], [0.988, 7.881, 6.021], [7.801, 5.053, 11.346], [3.522, 2.934, 10.652], [4.939, 6.402, 5.363], [7.831, 2.153, 5.933], [1.204, 0.79, 11.038], [0.087, 6.331, 9.838], [4.55, 7.909, 7.443], [4.868, 2.266, 9.936], [6.599, 3.22, 7.99], [0.977, 0.293, 7.905], [2.572, 4.368, 8.124], [7.432, 2.212, 11.698], [0.015, 0.056, 9.17], [0.178, 5.975, 11.401], [7.588, 8.906, 10.453], [10.41, 6.859, 5.301], [5.782, 8.711, 12.19], [3.802, 6.824, 6.478], [7.822, 2.243, 10.136], [9.294, 2.764, 6.367], [7.888, 4.81, 9.738], [5.089, 1.95, 6.095], [6.523, 7.819, 11.033], [2.958, 4.104, 9.657], [7.906, 3.385, 8.968], [2.476, 1.696, 10.626], [3.947, 0.714, 7.996], [-0.241, 1.726, 14.743], [9.305, 6.053, 7.518], [10.421, 1.382, 10.155], [6.349, 5.993, 7.473], [1.422, 5.159, 11.922], [8.704, 1.908, 14.287], [7.565, 9.588, 8.967], [6.233, 4.165, 5.536], [0.138, 7.463, 12.125], [6.339, 5.727, 5.866], [6.504, 0.295, 8.741], [4.988, 0.782, 9.249], [-0.045, 7.482, 13.707], [2.498, 0.951, 5.851], [7.126, 8.416, 7.948], [6.422, 2.822, 6.404], [9.533, 4.225, 5.641], [9.319, 5.179, 11.903], [5.626, 7.3, 9.783], [3.768, 3.512, 12.128], [4.613, 10.27, 10.505], [5.906, 7.376, 8.178], [1.429, 2.394, 19.492], [8.648, 2.538, 19.265], [3.261, 8.338, 19.886], [8.534, 6.375, 23.114], [5.111, 7.558, 19.424], [1.53, 7.629, 21.529], [4.643, 6.079, 18.008], [1.533, -0.345, 21.724], [3.282, 9.042, 22.013], [5.032, 7.63, 21.531], [6.544, 4.893, 18.049], [-0.214, 5.225, 23.537], [3.282, 2.418, 23.484], [8.533, 4.903, 21.728], [-0.217, 7.665, 23.486], [5.031, 2.379, 21.528], [6.779, 2.417, 23.483], [6.782, 7.668, 23.489], [3.284, -0.022, 23.538], [4.97, 0.449, 16.451], [3.311, 3.223, 19.923], [-0.168, 3.665, 19.86], [3.283, 3.79, 22.013], [-0.217, 9.04, 22.016], [0.014, 4.41, 16.179], [1.389, 8.889, 17.744], [-0.217, 2.417, 23.482], [6.782, -0.022, 23.542], [1.533, 2.38, 21.528], [7.059, 1.403, 18.616], [-0.103, 8.918, 19.863], [3.283, 5.228, 23.54], [3.542, 5.907, 15.423], [8.532, 7.63, 21.531], [5.035, -0.346, 21.724], [-0.027, -0.074, 18.418], [8.45, 4.208, 17.967], [5.032, 4.904, 21.724], [10.134, 1.851, 17.662], [6.782, 9.04, 22.018], [4.62, 0.497, 18.898], [1.534, 6.375, 23.111], [5.102, 2.328, 19.387], [10.08, 1.08, 19.947], [6.378, -0.336, 17.828], [8.532, -0.347, 21.728], [9.908, 7.315, 16.731], [5.033, 1.125, 23.111], [6.64, 8.959, 19.661], [8.532, 1.126, 23.113], [5.032, 6.375, 23.114], [6.781, 5.229, 23.538], [1.949, 0.641, 18.745], [3.271, -0.277, 17.391], [2.581, 3.508, 15.405], [-0.217, -0.022, 23.538], [1.534, 1.127, 23.111], [4.95, 3.539, 17.712], [3.052, 8.682, 15.762], [1.402, 7.562, 19.383], [6.781, 3.791, 22.013], [-0.149, 6.348, 19.415], [-0.216, 3.791, 22.012], [8.629, 9.648, 17.752], [6.739, 3.576, 19.867], [2.075, 0.788, 16.109], [1.394, 7.398, 16.167], [1.535, 4.905, 21.721], [0.859, 2.606, 16.11], [3.279, 7.669, 23.483], [8.532, 2.379, 21.529], [3.285, 4.65, 17.024], [8.107, 3.307, 14.802], [8.73, 5.254, 15.39], [2.702, 4.723, 13.536], [6.62, 9.006, 15.915], [6.813, 5.907, 16.341], [1.765, 3.557, 17.881], [7.879, 0.584, 14.831], [4.833, 8.688, 17.789], [8.746, 9.033, 15.558], [1.239, 0.605, 12.608], [5.076, 7.372, 16.038], [2.271, -0.213, 14.19], [6.837, 6.368, 19.336], [1.964, 6.232, 17.744], [8.634, 7.632, 19.159], [0.97, 6.392, 14.409], [-0.009, 4.875, 18.135], [8.914, 7.251, 14.171], [5.93, 0.184, 14.794]]}, "run_times": ["melt and quench of 2 cells with the learned potential PET-MAD, 64 runs (163 atoms): 2,088 to 6,359 s each on 4 vCPUs (AMD EPYC, Intel Xeon).", "r²SCAN relaxation, 127 runs (163 atoms): 118 to 863 s each on 16 vCPUs (AMD EPYC, Intel Xeon).", "HSE06 single point, 4 runs (163 atoms): 732 to 803 s each on 16 vCPUs (AMD EPYC, Intel Xeon)."]}